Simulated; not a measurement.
{"formula": "AuInS", "space_group": "P2_1/c", "property": "effective masses", "method": {"name": "r²SCAN without spin–orbit coupling or phonons, as the bare bands' conductivity masses, averaged over each edge's carriers at 300 K", "program": "The DFT code and BoltzTraP2 26.3.1", "known_error": "In our tests against HSE06 with spin–orbit coupling, r²SCAN's mean masses were 8% off for the electrons of 12 semiconductors and 13% off for the holes of nine, which were mostly too light."}, "notes": ["A carrier's mass is the harmonic mean over directions.", "The distance to the next band is the least at one k-point, among the states within 0.1 eV of the edge.", "Coordinates of k are in the reciprocal axes of the conventional cell.", "The remaining notes are on the crystal's structure and ground state.", "The gap in r²SCAN is typically 20 to 30% too narrow, by our tests."], "caution": "Some of these results are doubtful; see the notes after them.", "structure": {"cell": {"a": 6.608, "b": 6.419, "c": 7.206, "beta": 114.58}, "sites": [["Au", "4e", 0.2342, 0.2417, 0.2561], ["In", "4e", 0.3674, 0.6139, 0.1963], ["S", "4e", 0.1397, 0.6263, 0.8017]], "relaxed_in": "r²SCAN", "starting_structure": "a calculated one from the Alexandria database"}, "values": {"electron_mass_mₑ": 0.38, "electron_masses_by_direction_mₑ": {"along b": 0.29, "at 20° from a": 0.36, "at 20° from the normal to the ab plane": 0.58}, "electron_density_of_states_mass_mₑ": 1.3, "effective_density_of_conduction_states_at_300_K_per_cm3": 3.9e+19, "conduction_bottom_at": "near k = (0.5, 0.32, −0.1)", "distance_to_the_next_conduction_band_eV": 0.12, "hole_mass_mₑ": 0.41, "hole_masses_by_direction_mₑ": {"at 11° from the normal to the bc plane": 0.21, "along b": 0.5, "at 11° from c": 2.4}, "hole_density_of_states_mass_mₑ": 1.0, "effective_density_of_valence_states_at_300_K_per_cm3": 2.5e+19, "valence_top_at": "near k = (0.27, 0, −0.57)", "distance_to_the_next_valence_band_eV": 0.15}, "ground_state": {"method": "r²SCAN", "program": "dft", "energy_above_hull_meV_per_atom": 42, "magnetic_order": "none"}, "notes_on_the_results": {"notes": ["The conduction band comes within 0.02 eV of its bottom at a point near k = (0.5, 0.31, 0) too.", "HSE06 puts the conduction bottom near k = (0.39, 0.07, 0.06), so the electrons' masses may differ from these.", "HSE06 puts the valence top near k = (0.25, 0, −0.5), so the holes' masses may differ from these."]}, "run_times": {"this_property": ["r²SCAN single point with band energies, 6 runs (12 atoms, 36 k-points): from 9 s (bands at 66 k-points) to 19 s (bands at 320 k-points) on 16 vCPUs (AMD EPYC), summing to 88 s.", "r²SCAN single point with band energies (12 atoms, 36 k-points, bands at 2 k-points): 8 s on 4 vCPUs (AMD EPYC).", "BoltzTraP2, band interpolation and Boltzmann transport (12 atoms, 5 bands, 700 irreducible k-points): 29 s on 4 vCPUs (Intel Xeon).", "Together these used 26 vCPU-minutes."]}}